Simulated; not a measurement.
{"formula": "Sr2TaN3", "space_group": "Cmc2_1", "property": "point defect", "of": {"defect": "Tb on Sr's site"}, "method": {"name": "r²SCAN supercell at one k-point, searched from several starting structures in PBEsol, corrected for its size, and set against HSE06's band edges, with the 4f electrons of Tb held in the core, as many as Tb³⁺ has", "program": "VASP 6.6.1, with our DFT code for the band edges and the permittivity, and pydefect 0.10.1 for the correction", "known_error": "This sort of defect wasn't checked systematically, but donors' levels deeper than 0.1 eV were 0.4 eV from measured ones on average, and anion vacancies' 0.6 eV; any level at which the 4f shell of Tb gains or loses an electron is missing, and so is any charge that needs one; formation energies were 0.5 eV off for Schottky and Frenkel pairs, nearly all in halides, and a like calculation of neutral oxygen vacancies was 0.8 eV off."}, "notes": ["Charges from +1 to −1 were calculated, in a supercell of 72 atoms whose images lie 11.2 Å apart. There, at one mean-value k-point, away from Γ, VASP relaxed ten defect structures with PBEsol, and then, with r²SCAN, the best at each charge that the defect held. A relaxation stops, often at its first step in the second functional, once it is predicted to gain under 4 meV more in the first or 8 meV in the second, and that gain is counted. One that runs out of steps may have up to 50 meV left. The size correction (after Kumagai and Oba) uses a static permittivity of 9.3 to 12.9 by axis.", "The remaining notes are on the crystal's structure and ground state.", "The gap in r²SCAN is typically 20 to 30% too narrow, by our tests."], "caution": "Some of these results are doubtful; see the notes after them.", "structure": {"cell": {"a": 11.783, "b": 6.869, "c": 5.579}, "sites": [["Sr", "8b", 0.1612, 0.1703, 0], ["Ta", "4a", 0, 0.345, 0.4732], ["N", "4a", 0, 0.3933, 0.1271], ["N", "8b", 0.1366, 0.198, 0.5318]], "relaxed_in": "r²SCAN", "starting_structure": "a guess, made by putting other elements into another crystal's structure, and relaxing or resizing it with learned potentials"}, "values": {"host_band_gap_eV": 3.29, "stable_charges": [1, 0], "further_charges_may_be_stable": true, "transition_levels": [{"charges": "+1/0", "above_valence_band_eV": null, "below_conduction_band_eV": null}], "formation_energy_with_fermi_level_at_valence_band_top_eV": {"+1": -2.04, "0": null}, "formation_energy_with_fermi_level_in_mid_gap_eV": -0.4, "growth_for_these_energies": {"favours_the_defect": "most", "chemical_potentials_from_elements_at_0_K_eV": {"Tb": -1.55, "Sr": -0.38}, "in_equilibrium_with": ["solid TaN from the Materials Project", "solid TbN from the Materials Project"]}}, "ground_state": {"method": "r²SCAN", "program": "our DFT code", "energy_above_hull_meV_per_atom": 0, "magnetic_order": "none"}, "notes_on_the_results": {"notes": ["Aligned by the mean electrostatic potential, HSE06's valence-band top lies 0.49 eV below r²SCAN's, and its conduction-band bottom 0.10 eV above r²SCAN's, whose gap is 2.69 eV with the supercell's settings. These values leave out spin–orbit coupling, which hardly changes the ground state's gap. Unless it is said below, a deep level stays put while those edges move, so its depth changes by that edge's shift.", "The level (+1/0) isn't settled: at a charge of 0, the search for a trapped electron found only one that has at most a quarter of its orbital on any one atom, and whose depth this method can't give. Such a carrier can still be a small polaron that one atom shares with its neighbours. By r²SCAN or r²SCAN+rVV10, with the self-interaction taken out, most that we examined had over two thirds of their orbital on seven atoms. It isn't known whether the defect can turn negative.", "At a charge of +1, it has 5 N at 2.32 to 2.89 Å, where Sr had 5 N at 2.54 to 2.99 Å.", "The 4f electrons of Tb are held in the core, so any band edge, level or trapping that they would bring is left out. At a charge of −1 the extra electrons spread widely from each of the search's usual starting structures that settled in PBEsol, whose conduction band lies too low. So four distorted starting structures were relaxed again at a k-point where that band lies 0.42 eV higher. The lowest structure that kept those electrons localised wasn't the best at that charge back at the usual k-point. A DX centre isn't ruled out.", "These further numbers aren't settled. At a charge of 0 the search for a trapped electron found one that is bound by 0.37 eV, but only 22% of it lies on its leading atom. The distortion that traps the electron costs 0.72 eV, so that its light would peak at 2.19 eV.", "These numbers aren't settled, and are only for information. With the Fermi level at the valence-band top, the formation energy came out at 1.18 eV or less at a charge of 0. A bound isn't a run's energy, but that of the next charge with a weakly bound carrier added.", "With the Fermi level at the valence-band top, the formation energy is 4.84 eV at a charge of −1. By these runs that charge is never stable, and in a larger cell the defect may not keep it.", "N₂ is taken as no richer than at 1000 K and 1 bar, and all else is at 0 K. With the Fermi level less than 2.04 eV above the valence-band top its energy is below zero, so it would form until it had pushed the Fermi level back.", "Only the nearest neighbours are listed, so longer bonds may be left out. HSE06 often makes so wide a gap too narrow, by a few tenths of an eV or, in the widest, by over 2 eV, so levels may lie further from one edge or both than is given, and one just inside the true gap may be missed. The edges' error also passes into the formation energies of charged states, and of those with a shallow or localised carrier."]}, "run_times": {"this_property": ["Our DFT code, r²SCAN single point (12 atoms, 48 k-points): 14 s on 4 vCPUs (Intel Xeon).", "Our DFT code, HSE06 single point (12 atoms, 48 k-points): 53 s on 16 vCPUs (Intel Xeon).", "Our DFT code, r²SCAN single point with band energies (12 atoms, 90 k-points, bands at 4 k-points): 20 s on 4 vCPUs (Intel Xeon).", "Our DFT code, r²SCAN DFPT Γ-point phonons, permittivity and Born charges with their ground state (12 atoms, 72 k-points, further k-points of its own for the field's response): 28 s on 16 vCPUs (AMD EPYC).", "pydefect, finite-size charge corrections, 18 runs: 2 to 4 s each on 4 vCPUs (AMD EPYC), summing to 46 s.", "Its runs, timed or not, include those on the perfect crystal, and any on an element, but not those behind its hull of competing phases."]}}